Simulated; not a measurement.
{"formula": "Nb7Ir6", "space_group": "R-3m", "property": "relaxed structure and formation energy", "method": {"name": "r²SCAN", "program": "dft", "known_error": "On alloys and other crystals with few anions or none in our tests, it missed measured formation enthalpies by 0.05 eV per atom and volumes by 1.5% on average. Its competing phases and elements may have used any of our builds. Put on one zero, their energies agreed within 0.13 meV per atom in nine of ten, but about one magnetic run in fifty ended in another state."}, "notes": ["A learned potential took the relaxation's first steps, and DFT finished it. No distortion of lower symmetry was looked for, except any that an order of spins or orbitals brings, so the crystal may be unstable against one.", "The values with spin–orbit coupling rest on a further run, with no atom moved. All the others leave it out.", "The hull is built from a list of measured and predicted phases of these elements, in the same method. Most of those were relaxed by a learned potential and then loosely by DFT, which in a few left the potential's cell as it was.", "In our tests the cohesive energies of 22 transition metals missed by 0.4 eV per atom on average, and a compound carries its elements' errors in proportion.", "The states at the Fermi level are averaged over about 0.1 eV.", "A label such as Nb1 counts that element's sites, in the structure's order.", "The formation energy is relative to bcc Nb and fcc Ir.", "Our list of phases has no other structure of this formula, so none was compared."], "values": {"formation_energy_eV_per_atom": -0.543, "energy_above_hull_meV_per_atom": 31, "cohesive_energy_eV_per_atom": 7.29, "band_gap_eV": 0.0, "states_at_fermi_level_per_eV_per_atom": 0.81, "unenhanced_sommerfeld_coefficient_mJ_per_K2_per_mol_of_atoms": 1.92, "density_g_per_cm3": 13.99, "volume_Å3_per_atom": 16.47, "magnetic_order": "none", "formation_energy_with_spin_orbit_eV_per_atom": -0.552, "band_gap_with_spin_orbit_eV": 0.0, "states_at_fermi_level_with_spin_orbit_per_eV_per_atom": 0.74, "dimensions_of_bonding": 3, "is_polar": false, "nearest_neighbours_Å": {"Ir–Ir": 2.59, "Nb–Nb": 2.6, "Nb–Ir": 2.61}, "neighbours": {"Nb1": "6 Ir at 2.61 Å and 6 Nb at 3.07 Å [icosahedron]", "Nb2": "6 Ir at 2.79 Å and 9 Nb (3 at 3.05, 3 at 3.30 and 3 at 3.32 Å)", "Nb3": "7 Nb (1 at 2.75, 3 at 3.07 and 3 at 3.15 Å) and 9 Ir (3 at 2.91 and 6 at 3.14 Å)", "Nb4": "8 Nb (2 at 2.60 to 2.75 and 6 at 3.30 to 3.32 Å) and 6 Ir at 2.83 Å", "Ir": "4 Ir (2 at 2.59 and 2 at 2.68 Å) and 8 Nb at 2.61 to 3.14 Å [icosahedron]"}, "lowest_mixture_of_other_formulas": [{"formula": "NbIr", "space_group": "Cmcm", "share_of_atoms": 0.846, "formation_energy_eV_per_atom": -0.59}, {"formula": "Nb3Ir", "space_group": "Pm-3n", "share_of_atoms": 0.154, "formation_energy_eV_per_atom": -0.487, "structure_is_from": "the Materials Project"}], "energy_above_that_mixture_meV_per_atom": 31}, "structure": {"cell": {"a": 5.275, "c": 26.655}, "sites": [["Nb", "3a", 0, 0, 0], ["Nb", "6c", 0, 0, 0.166], ["Nb", "6c", 0, 0, 0.3481], ["Nb", "6c", 0, 0, 0.4512], ["Ir", "18h", 0.1638, 0.8362, 0.7457]], "relaxed_in": "r²SCAN", "before_relaxation": {"source": "a guess, made by putting other elements into another crystal's structure, and relaxing or resizing it with learned potentials", "space_group": "R-3m", "cell": {"a": 5.312, "c": 26.455}, "sites": [["Nb", "3a", 0, 0, 0], ["Nb", "6c", 0, 0, 0.1657], ["Nb", "6c", 0, 0, 0.3466], ["Nb", "6c", 0, 0, 0.4516], ["Ir", "18h", 0.1636, 0.8364, 0.7466]]}}, "notes_on_the_results": {"notes": ["The relaxed crystal is itself among the listed phases, one built by analogy with a form of Nb₇Co₆.", "No lower state came from starting with parallel or opposed spins."]}, "run_times": {"relaxation_and_ground_state": ["The learned potential PET-MAD, first guess at the structure, which DFT may not use (13 atoms): 13 s on 4 vCPUs (AMD EPYC).", "r²SCAN single point, 8 runs (13 atoms): from 16 s (200 k-points, light settings) to 51 s (196 k-points, spin-polarised, light settings) on 4 vCPUs (Intel Xeon), summing to 4.2 min.", "r²SCAN single point, 4 runs (26 atoms, spin-polarised, light settings): from 19 s (98 k-points) to 53 s (100 k-points) on 16 vCPUs (Intel Xeon), summing to 2.1 min.", "r²SCAN relaxation (13 atoms, 196 k-points, 5 steps): 9 s on 16 vCPUs (Intel Xeon).", "r²SCAN single point with band energies (13 atoms, 256 k-points, bands at 150 k-points): 29 s on 16 vCPUs (Intel Xeon).", "r²SCAN single point with density of states (13 atoms, 108 k-points, 864-point k-mesh for the density of states): 14 s on 16 vCPUs (Intel Xeon).", "r²SCAN+SOC single point with density of states (13 atoms, 108 k-points, 864-point k-mesh for the density of states): 48 s on 16 vCPUs (Intel Xeon).", "Together these used 79 vCPU-minutes."]}}